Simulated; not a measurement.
{"formula": "Cu2NpRuO8", "space_group": "Cmmm", "property": "electric field gradients and quadrupole couplings", "method": {"name": "r²SCAN+U (U = 3 eV on Cu)", "program": "dft", "known_error": "In our tests on 74 crystals, none a known magnet or with a U, 83 quadrupole couplings lay typically 10% from the measured ones, but small ones can be far off, and in four salts with nearly degenerate d orbitals Fe's Mössbauer splittings were mostly 1.6 to 3 times too large."}, "notes": ["The gradients are for atoms at rest. Vzz is the tensor's principal value of largest size. A coupling is the size of eQVzz/h, for the isotope's tabulated quadrupole moment Q (Stone, IAEA, INDC(NDS)-0833, 2021). A site's number counts its element's sites in the structure's order.", "Spin–orbit coupling is left out, which can move the gradients at and beside Np. In our tests it moved some heavy elements' by next to nothing, and Bi's in Bi₂Se₃ by over half.", "The gradients are those of the magnetic state, whose order, uneven filling of the orbitals or slight distortion can give a site a gradient or an asymmetry that the structure's symmetry forbids. Where it makes a site's atoms differ, the largest is given. An NQR line leaves out the hyperfine field of that order, which would split it.", "The remaining notes are on the crystal's structure and ground state.", "A partly filled 5f shell has several states in r²SCAN, and a calculation can end in one that is up to 0.1 eV per atom above the lowest, with another gap and another ranking of the magnetic orders.", "The ground state's moments on neptunium are the spins alone, without the orbital moments that spin–orbit coupling brings. The real moments on neptunium, and their order, may be quite different, or they may vanish.", "r²SCAN puts the filled 5f levels of neptunium too high and the empty ones too low, so the real gap may be much wider than r²SCAN's, as it was by 1.5 to 2 eV in our tests of three dioxides.", "r²SCAN+U can choose the wrong magnetic order, or give one to a crystal that really has none.", "Where Cu is beyond divalent, the gap and the moments can be false: r²SCAN with a U gave both to LaCuO₃, whose films are paramagnetic metals (Wang et al., arXiv:2504.07369, 2025)."], "caution": "Some of these results are doubtful; see the notes after them.", "structure": {"cell": {"a": 6.487, "b": 6.441, "c": 6.417}, "sites": [["Cu", "4k", 0, 0, 0.2652], ["Np", "2b", 0.5, 0, 0], ["Ru", "2c", 0.5, 0, 0.5], ["O", "4g", 0.2062, 0, 0], ["O", "4h", 0.2259, 0, 0.5], ["O", "8n", 0, 0.295, 0.2665]], "relaxed_in": "r²SCAN+U (U = 3 eV on Cu)", "starting_structure": "a calculated one from the Alexandria database"}, "values": {"sites": {"Cu": {"Vzz_1e21_V_per_m2": 16.6, "asymmetry": 0.1, "Vzz_axis": "along b (towards a neighbouring O)", "isotope": "63Cu", "quadrupole_coupling_size_MHz": 88.6, "highest_NQR_line_MHz": 44.4}, "Np": {"Vzz_1e21_V_per_m2": null}, "Ru": {"Vzz_1e21_V_per_m2": -1.89, "asymmetry": 0.05, "isotope": "101Ru", "quadrupole_coupling_size_MHz": 21.0, "highest_NQR_line_MHz": 6.3}, "O1": {"Vzz_1e21_V_per_m2": -4.04, "asymmetry": 0.62, "isotope": "17O", "quadrupole_coupling_size_MHz": 2.5, "highest_NQR_line_MHz": 0.705}, "O2": {"Vzz_1e21_V_per_m2": -1.28, "asymmetry": 0.05, "isotope": "17O", "quadrupole_coupling_size_MHz": 0.79, "highest_NQR_line_MHz": 0.237}, "O3": {"Vzz_1e21_V_per_m2": -7.85, "asymmetry": 0.88, "isotope": "17O", "quadrupole_coupling_size_MHz": 4.86, "highest_NQR_line_MHz": 1.31}}}, "ground_state": {"method": "r²SCAN+U", "program": "dft", "energy_above_hull_meV_per_atom": 32, "magnetic_order": "ferrimagnetic", "kind_of_order_is_decided_in_this_method": false}, "notes_on_the_results": {"notes": ["In 10²¹ V/m², Vzz comes out as −59.5 (asymmetry 0.12) at Np. That isn't given as a value, since the f shell may be partly filled, and this calculation can't be relied on for which of its orbitals are filled.", "By Löwdin's projections, Cu's d orbitals hold 9.23 electrons, and dxy + dx²−y² − (dxz + dyz)/2 − dz² is +0.60, with z along the axis of Vzz. These counts move charge from anions to cations, so they compare only between sites with like neighbours, and to about 0.03 electron. A positive imbalance makes Vzz more positive, but uneven p orbitals, which aren't counted, often outweigh it.", "Where the asymmetry is near 1, Vzz's sign and axis say little.", "The remaining notes are on the crystal's structure and ground state.", "The magnetic order is undecided, since most of the net moment is that of Np spins, alone or in chains or layers, on which the other spins' couplings largely cancel, and no order was obtained that differs only in that these alternate.", "The electrons with a U may settle in several states, and this is the lowest that a search found in this cell."]}, "run_times": {"this_property": ["r²SCAN+U single point with electric field gradients (12 atoms, 784 k-points, spin-polarised): 90 s on 16 vCPUs (Intel Xeon).", "r²SCAN+U single point (12 atoms, 784 k-points, spin-polarised): 58 s on 16 vCPUs (Intel Xeon).", "Together these used 39 vCPU-minutes."]}}